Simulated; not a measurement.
{"formula": "Li4SeO5", "space_group": "C2/c", "property": "point defect", "of": {"defect": "interstitial Cu"}, "method": {"name": "DD-RSH-CAM supercell at one k-point, with the atoms held where r²SCAN left them after a search in PBEsol, and corrected for its size", "program": "VASP 6.6.1, with our DFT code for the band gap and the permittivities, and pydefect 0.10.1 for the correction", "known_error": "Only four levels of V to Ni in semiconductors were checked, which were 0.5 eV from measured ones on average and up to 1.2."}, "notes": ["Charges from +3 to −3 were calculated, in a supercell of 80 atoms whose images lie 9.7 Å apart. There, at one mean-value k-point, away from Γ, VASP relaxed 17 defect structures with PBEsol, and then, with r²SCAN, the best at each charge that the defect held. A relaxation stops, often at its first step in the second functional, once it is predicted to gain under 4 meV more in the first or 8 meV in the second, and that gain is counted. One that runs out of steps may have up to 50 meV left. The size correction (after Kumagai and Oba) uses a static permittivity of 5.8 to 12.8 by axis.", "The study in r²SCAN has these doubts. A charge more negative than −1 would be unusual for this defect, and isn't counted. Its last electrons may be trapped on the host's atoms beside it. Whether a charge more negative than −1 is stable isn't known, since that turns on an energy that this method can't give. The hybrid ran only on its structures, so a level beside a charge of −2 isn't settled here either.", "Where Cu has a partly filled d or f shell, its levels are less sure, since its structures and spins come from semilocal functionals, and a hybrid too can misplace such a shell.", "Each charge's spin was chosen at a k-point that splits degenerate levels, and in PBEsol unless another came close there, so a higher one may be the true one. Only its likeliest places were calculated, so a lower one may have been missed. Only the nearest neighbours are listed, so longer bonds may be left out.", "In our tests on nine oxides of Zn, Cd or main-group metals, DD-RSH-CAM's gap was always wider than the measured one, by 0.7 eV on average. So this gap may be too wide, and levels may lie nearer one edge or both than is given.", "The remaining notes are on the crystal's structure and ground state.", "The gap in r²SCAN is typically 20 to 30% too narrow, by our tests."], "caution": "Some of these results are doubtful; see the notes after them.", "structure": {"cell": {"a": 8.692, "b": 5.725, "c": 7.797, "beta": 98.22}, "sites": [["Li", "8f", 0.1063, 0.1717, 0.4432], ["Li", "8f", 0.1984, 0.3354, 0.1464], ["Se", "4e", 0, 0.6714, 0.25], ["O", "4e", 0, 0.3711, 0.25], ["O", "8f", 0.0889, 0.1785, 0.9265], ["O", "8f", 0.178, 0.3288, 0.6596]], "relaxed_in": "r²SCAN", "starting_structure": "a calculated one from the Materials Project"}, "values": {"host_band_gap_eV": 7.5, "stable_charges": null, "transition_levels": [{"charges": "+2/+1", "above_valence_band_eV": 4.12, "below_conduction_band_eV": 3.38}]}, "ground_state": {"method": "r²SCAN", "program": "our DFT code", "energy_above_hull_meV_per_atom": 0, "magnetic_order": "none"}, "notes_on_the_results": {"notes": ["VASP then ran DD-RSH-CAM on seven of the defect's structures and on the perfect cell, with the atoms held. Those are the states that were stable in r²SCAN or might become so, with any other spin that lay lowest in PBEsol but that neither of the two could hold, and the hybrid hasn't tested any other charge. The valence-band top is the perfect cell's highest level, moved by r²SCAN's step from its k-point to the true top, and the gap of 7.5 eV is DD-RSH-CAM's by our DFT code. DD-RSH-CAM's share of exact exchange falls from 100% at short range to 35% at long range, which is the inverse of the crystal's electronic permittivity, and is half way between at 0.3 Å.", "As the Fermi level rises through the gap, the defect's charge seems to go from +2 to +1, then −2. (+2/+1) lies 4.12 eV above the valence-band top and 3.38 eV below the conduction-band bottom. (+1/−2) isn't settled, and came out 5.42 eV above the valence-band top and 2.08 eV below the conduction-band bottom. It takes more than one electron at once (negative U), and there the charge 0 lies 0.52 eV higher and −1 lies 0.49 eV higher.", "Counting from the valence-band top, the study from r²SCAN's energies, in HSE06's gap of 4.8 eV, has (+2/+1) at 1.48 eV; (+1/−1) at 3.46 eV; (−1/−2) at 3.65 eV. That puts (+2/+1) 3.32 eV, (+1/−1) 1.35 eV and (−1/−2) 1.15 eV below HSE06's conduction-band bottom. Not all of that study's levels are settled.", "At a charge of +1, it has 3 O at 1.93 to 2.00 Å and 3 Li at 2.23 to 2.27 Å. At a charge of +2, with one unpaired electron and 82% of the atoms' spin on one Cu, it has 5 O at 1.93 to 2.21 Å and 1 Li at 2.28 Å. At a charge of −2, with one unpaired electron and 83% of the atoms' spin on one Cu, it has 4 O at 1.84 to 2.15 Å and 1 Li at 2.15 Å, and 2 O atoms have moved 0.7 to 0.8 Å off their sites.", "At a charge of −3, DD-RSH-CAM leaves a force of 3.1 eV/Å, net of any in the perfect cell, on an atom of a localised state that misses being stable by 0.07 eV, so that state might gain up to some tenths of an eV by relaxing.", "The remaining notes are on the crystal's structure and ground state.", "Learned potentials relaxed some other structures of this formula and put them higher, and DFT didn't calculate them, so one may still be lower."]}, "run_times": {"this_property": ["Our DFT code, r²SCAN DFPT permittivity and Born charges with their ground state (20 atoms, 48 k-points, further k-points of its own for the field's response): 12 s on 16 vCPUs (AMD EPYC).", "Our DFT code, RPA@r²SCAN dielectric matrix at one q-point with its ground state (20 atoms, 3 k-points, 801 empty bands, 150 eV screening cutoff): 12 s on 16 vCPUs (Intel Xeon).", "Our DFT code, DD-RSH-CAM single point (20 atoms, 30 k-points): 72 s on 16 vCPUs (Intel Xeon).", "Our DFT code, DD-RSH-CAM's screened stand-in single point with band energies (20 atoms, 30 k-points, bands at 2 k-points): 71 s on 16 vCPUs (Intel Xeon).", "Our DFT code, r²SCAN single point (20 atoms, 48 k-points): 14 s on 4 vCPUs (Intel Xeon Platinum 8175M).", "Our DFT code, HSE06 single point with band energies (20 atoms, 30 k-points, bands at 2 k-points): 23 s on 16 vCPUs (AMD EPYC).", "Our DFT code, r²SCAN single point with band energies (20 atoms, 108 k-points, bands at 4 k-points): 7 s on 4 vCPUs (AMD EPYC).", "Our DFT code, r²SCAN DFPT Γ-point phonons, permittivity and Born charges with their ground state (20 atoms, 48 k-points, further k-points of its own for the field's response): 25 s on 16 vCPUs (AMD EPYC).", "pydefect, finite-size charge corrections, 28 runs: 2 to 4 s each on 4 vCPUs, summing to 68 s.", "Its runs, timed or not, include those on the perfect crystal, and the semilocal search for the defect's structures."]}}